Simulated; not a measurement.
{"formula": "Zr2RuCu", "space_group": "P4/mmm", "property": "Bader charges", "method": {"name": "r²SCAN, with Bader's analysis of the density", "program": "our DFT code", "known_error": "In our tests on over 100 crystals, our DFT code's and VASP's mean charges of an element differed by 0.01 e in the median, and by about 0.3 e at most, in perchlorates, where our DFT code's match a calculation with all the electrons."}, "notes": ["A Bader charge is not an oxidation state: in a salt it's usually smaller, and in an alloy it also counts how the atoms share the space.", "Our own script averages the atoms' charges, and gives any maximum of the density on a bond between two like atoms of a non-metal or metalloid to those atoms.", "Electrons between the atoms, as in an electride, count as an atom's unless the density has a maximum there."], "values": {"mean_charges_e": {"Zr": 1.42, "Ru": -1.78, "Cu": -1.06}, "mean_basin_volumes_Å3": {"Zr": 14.3, "Ru": 23.1, "Cu": 17.6}}, "structure": {"cell": {"a": 4.629, "c": 3.233}, "sites": [["Zr", "2e", 0, 0.5, 0.5], ["Ru", "1a", 0, 0, 0], ["Cu", "1c", 0.5, 0.5, 0]], "relaxed_in": "r²SCAN", "starting_structure": "a calculated one from the Alexandria database"}, "ground_state": {"method": "r²SCAN", "program": "our DFT code", "energy_above_hull_meV_per_atom": 52, "magnetic_order": "none"}, "run_times": {"this_property": ["Our DFT code, r²SCAN single point with Bader charges (4 atoms, 3,000 k-points): 20 s on 4 vCPUs (AMD EPYC)."]}}